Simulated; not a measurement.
{"film": "amorphous Ga–Zn oxide (Ga:Zn = 1:5)", "defect": "an added water molecule", "series": "Water molecules in amorphous Ga–Zn oxide (Ga:Zn = 1:5), from site to site", "method": "Plane-wave PAW DFT in our DFT code, at the one k-point (¼, ¼, ¼) and at the film's own fixed lattice. r²SCAN found the structures, with the middle of a smooth cutoff at 330 eV in the searches and then at 540 eV. HSE06, DD-PBE0 and HISS are single points at those structures, at 510 eV. DD-PBE0 has 1/ε∞ = 0.288 of exact exchange, by the film's calculated ε∞, and HISS is a double range-separated hybrid. An even number of electrons was relaxed without spin, and then tested for a lower magnetic state in r²SCAN, but not in the hybrids. \"HSE06, relaxed\" is no single point, but has each structure converged again in HSE06. At each charge DFT relaxed starting structures about the site. Where a first round of those gave a form of the wanted sort, with an even number of electrons, a learned potential proposed more. The lowest form of that sort was taken, which needn't be the lowest in the cell. Where hops were searched, it then settled, step by step, into any lower minimum that it reaches with its charge kept, either over less than 0.2 eV or, if that minimum is no hop away, by a way no higher than its lowest hop. The film wasn't annealed about it. Only the neutral molecule was searched, whole or split into two hydroxyls. For those, each H in turn was also tried on every O within 6 Å of the chosen one, so they needn't be neighbours. The first starts lay within about 3.5 Å of the chosen O, and were followed wherever they relaxed to. No dispersion correction was added, which would lower a molecule's energy in the film. Its turning and rattling are treated as harmonic vibrations, which is crude in a wide void. A formation energy counts from the free molecule at rest. The edges are from a 2×2×2 mesh through Γ. Electrons that spread over more than a quarter of the atoms are the band's, and give no value. Atoms' charges and spins, lengths and harmonic wavenumbers are r²SCAN's, the last with all but the defect's own atoms held. A free energy adds the ideal gases, those atoms' modes and an O₂'s spin states, less the chosen O's three modes for each O of the film that those atoms include or replace, and no other change in the film's vibrations or edges. To see whether the glass itself had relaxed, each of r²SCAN's forms was undone and relaxed, which can miss a gain. A form one hop away wasn't, and may include one. It's the end of a hop that was recorded, and others may end lower. In, Ga and Zn count as bonded to O, F or N within 2.65, 2.35 and 2.5 Å, and to Cl within 0.35 more. Two anions are bonded within 2.1 Å, or 2.3 with Cl. A metal's count of O leaves out an added O₂. Its bond to O is broken or made if it passes that length by 0.15 Å on both sides. Coordinates are in Å from the middle of the defect's anions, or from the O that has most of a lone hole, as are a form's distances to the chosen site and to other forms. The film's change leaves out any atom that is added or taken out, with its bonds.", "film's_making": "The film is modelled by 7 cubic, periodic and stoichiometric cells of 150 atoms, with no surface and no hydrogen of their own. A learned potential cooled each from a melt, at 30 K/ps from 1,900 to 700 K, at no pressure. Most compositions were cooled more slowly, but those like this one then tend to crystallise. 1 more of this film's cells was dropped for beginning to crystallise. r²SCAN relaxed the cells to zero pressure, though a cube keeps a shear stress of about 1 GPa, and aged them: it put a vacancy (neutral, and +2) or a proton at each O, or a hydride beside each metal atom, relaxed, undid that and relaxed again, and kept any form that was over 0.04 eV lower with no O–O or metal–metal bond. A wider search can still find lower ones. A sputtered or ALD film isn't made so, and its structure may differ.", "known_errors": "At 30 sites of ten such defects in three compositions, r²SCAN's search was repeated with up to twice the starts and other random shakes. Of their 55 forms, 51 kept their energy within 0.05 eV. The other four differed by 0.3 to 0.5 eV (20 to 35% of r²SCAN's mean gap), two each way, so a search can miss a lower form. In cells four times as large, relaxed again in r²SCAN at the lower cutoff and with no new search, 55 formation energies moved by 0.13 eV, and 39 levels by 0.12 (root mean squares; both about 9% of that gap). Those of charged added O, of two holes and of two trapped electrons moved by up to 0.5. At the same structures, 16 r²SCAN levels differed in VASP by 0.04 eV, and 47 formation energies by 0.08 (root mean squares; 3 and 6% of that gap).", "lab_check": "No energy or level of this defect in an amorphous film was compared with a measurement, so those and their trends with composition are unchecked. In crystals, the enthalpies of making Zn(OH)₂, GaOOH and In(OH)₃ from their metals' oxides and water vapour were compared with measured ones, at 298 K and with r²SCAN's harmonic modes. HSE06's were 20% off (0.14 eV for each H₂O; a root mean square), within our bar of 0.2 eV, DD-PBE0's 19%, HISS's 18% and r²SCAN's 6%. HSE06's changes between metals were off by 97% of the measured changes (0.2 eV), which misses our bar of 50%, mostly as it binds GaOOH's water too weakly. The other hybrids' were about as far off, and r²SCAN's by 25%.", "cell": {"atoms": "Ga12 Zn60 O78", "side_Å": 12.43, "film's_density_g/cm³": 5.27}, "site": "cell 2, site 92, an O that was chosen beside its cell's widest void", "cell's_gap_eV": {"r²SCAN": 1.29, "HSE06": 2.49, "DD-PBE0": 3.56, "HISS": 3.38, "HSE06, relaxed": 2.52}, "charges": [{"charge": "0", "starting_structures": "161", "it_is": "two hydroxyls", "its_anions": [{"atom": "O", "its_metals_(and_how_many_O_each_has)": "Ga at 1.89 Å (4 O), Zn at 1.98 Å (4 O)", "Bader_charge_e": -1.29}, {"atom": "O", "its_metals_(and_how_many_O_each_has)": "Zn at 1.95 Å (4 O), Zn at 2.02 Å (4 O), Zn at 2.11 Å (4 O)", "Bader_charge_e": -1.26}], "hydrogen": [{"nearest_O_Å": 0.964, "next_O_Å": 2.44, "between_those_O_Å": 2.78, "nearest_O's_metals": "Zn at 1.95 Å (4 O), Zn at 2.02 Å (4 O), Zn at 2.11 Å (4 O)", "other_H_Å": 6.502, "Bader_charge_e": 0.56}, {"nearest_O_Å": 0.985, "next_O_Å": 1.86, "between_those_O_Å": 2.83, "nearest_O's_metals": "Ga at 1.89 Å (4 O), Zn at 1.98 Å (4 O)", "other_H_Å": 6.502, "Bader_charge_e": 0.61}], "from_the_chosen_site_Å": 4.1, "film's_change": {"furthest_move": "O by 1.32 Å", "move_over_0.5_Å": "4 O and 3 Zn", "bonds_broken": "5 Zn–O", "bonds_made": "3 Zn–O"}, "its_own_atoms'_wavenumbers_cm⁻¹": [3744, 3342, 1121, 845, 809, 573, 510, 499, 395, 315, 305, 214], "formation_energy_eV": {"r²SCAN": -1.97, "HSE06": -1.73, "DD-PBE0": -1.8, "HISS": -2.0, "HSE06, relaxed": -1.73}, "to_add_for_a_free_energy_eV": {"against": "0.01 bar of H₂O"}, "lowest_form_of_the_other_sort": {"it_is": "a whole molecule", "its_anions": [{"atom": "O", "its_metals_(and_how_many_O_each_has)": "Zn at 2.44 Å (5 O), Zn at 2.49 Å (5 O)", "Bader_charge_e": -1.28}], "hydrogen": [{"nearest_O_Å": 0.991, "next_O_Å": 1.76, "between_those_O_Å": 2.75, "nearest_O's_metals": "Zn at 2.44 Å (5 O), Zn at 2.49 Å (5 O)", "other_H_Å": 1.575, "Bader_charge_e": 0.62}, {"nearest_O_Å": 0.982, "next_O_Å": 1.83, "between_those_O_Å": 2.73, "nearest_O's_metals": "Zn at 2.44 Å (5 O), Zn at 2.49 Å (5 O)", "other_H_Å": 1.575, "Bader_charge_e": 0.61}], "from_the_chosen_site_Å": 2.77, "film's_change": {"furthest_move": "O by 0.36 Å"}, "its_own_atoms'_wavenumbers_cm⁻¹": [3389, 3192, 1655, 821, 744, 689, 262, 240, 137], "formation_energy_eV": {"r²SCAN": -0.63, "HSE06": -0.29, "DD-PBE0": -0.33, "HISS": -0.4, "HSE06, relaxed": -0.29}, "to_add_for_a_free_energy_eV": {"against": "0.01 bar of H₂O", "100 °C": 0.82}}}], "two_hydroxyls_over_the_whole_molecule_eV": {"r²SCAN": -1.34, "HSE06": -1.44, "DD-PBE0": -1.48, "HISS": -1.6, "HSE06, relaxed": -1.44}, "note_on_the_runs": "A run of rough relaxations has up to four, with the time of all and the steps of the longest.", "run_times": ["rough r²SCAN relaxations of a search, in our DFT code, 46 runs (150 to 153 atoms): 45 to 1,177 s each on 4 vCPUs (AMD EPYC, Intel Xeon).", "relaxations with a learned potential, and not DFT (153 atoms): 5 s on one shared H100.", "r²SCAN relaxation and single point, in our DFT code, 4 runs (150 to 153 atoms): 147 to 469 s each on 8 vCPUs (AMD EPYC, Intel Xeon).", "single points in HSE06, DD-PBE0, HISS, with the search for lower states, in our DFT code, 3 runs (150 to 153 atoms): 36 to 40 s each on one H100.", "HSE06 relaxation and single point, in our DFT code, 3 runs (150 to 153 atoms): 20 to 21 s each on one H100.", "r²SCAN force constants by finite differences, in our DFT code, 3 runs (150 to 153 atoms): 198 to 713 s each on 8 vCPUs (AMD EPYC).", "the molecule H₂O in each method, with its modes, in our DFT code (3 atoms): 207 s on 8 vCPUs (AMD EPYC 9755).", "single points in r²SCAN, HSE06, DD-PBE0, HISS, with the search for lower states, in our DFT code (150 atoms): 101 s on one H100.", "single points in HSE06, with the search for lower states, in our DFT code (150 atoms): 35 s on one H100."]}